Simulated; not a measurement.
{"formula": "SrPtF6", "space_group": "R-3", "property": "refractive index and optical absorption", "method": {"name": "r²SCAN by independent particles, moved to HSE06's gap, without excitons, local fields, phonons or spin–orbit coupling", "program": "dft", "known_error": "In our tests on 54 crystals with direct gaps over 1.2 eV, it missed the refractive index measured below the gap by 3% on average, while Abbe numbers were about a quarter too high, and absorption near the edge was often only half the measured."}, "notes": ["If p, d or f levels of Pt form a band edge, spin–orbit coupling mixes them, which can brighten a weak or forbidden transition, though not one that parity forbids.", "If this gap lies between the filled and the empty d levels of Pt, excitations within that shell can absorb light far below it.", "The onsets share the error of HSE06's gap. We have no test on such crystals, and in our tests on nine compounds of Pd, Pt or Ir without moments, none an oxide, fluoride or chloride, HSE06 missed the measured gap by 0.3 eV on average, either way.", "Coordinates of k are in the reciprocal axes of the conventional cell.", "The remaining notes are on the crystal's structure and ground state.", "In our tests on compounds of Rh, Ir, Pd, Pt or Au with oxygen or a halogen, the gap in r²SCAN was typically 30 to 50% narrower than HSE06's, which may itself be too wide.", "With spin–orbit coupling a gap in r²SCAN is usually too narrow, so it needn't be nearer the real one than the gap without."], "caution": "Some of these results are doubtful; see the notes after them.", "values": {"refractive_index_at_long_wavelengths": 1.57, "electronic_permittivity": 2.47, "refractive_index_at_589_nm": 1.59, "refractive_index_at_589_nm_by_polarisation": {"across c": 1.58, "along c": 1.6}, "birefringence_at_long_wavelengths": 0.019, "birefringence_at_589_nm": 0.02, "abbe_number": 52, "onset_of_direct_absorption_at_1_per_μm_eV": 5.07, "onset_above_band_gap_eV": 0.11, "onset_of_direct_absorption_at_10_per_μm_eV": 7.43, "direct_absorption_at_589_nm_per_μm": 0, "efficiency_of_an_ideal_solar_cell_0.5_μm_thick_by_direct_absorption_percent": 0.0}, "structure": {"cell": {"a": 5.315, "c": 15.408}, "sites": [["Sr", "3a", 0, 0, 0], ["Pt", "3b", 0, 0, 0.5], ["F", "18f", 0.0262, 0.306, 0.4251]], "relaxed_in": "r²SCAN", "starting_structure": "a calculated one, made by putting other elements into a structure from the Materials Project or the Crystallography Open Database and relaxing it with the learned potential PET-OMat"}, "ground_state": {"method": "r²SCAN", "program": "dft", "energy_above_hull_meV_per_atom": 36, "magnetic_order": "none"}, "notes_on_the_results": {"notes": ["Every transition is moved up by 1.70 eV, which makes the least direct gap 5.00 eV, as in HSE06. The band gap in HSE06 is 4.96 eV, and without phonons nothing is absorbed between the two.", "The transition across r²SCAN's least direct gap, at the zone-boundary point k = (0, 0.5, 1), is forbidden or nearly so: its Kane energy 2|p|²/m is under 0.01 eV. The first transition at that point whose mean Kane energy is 1 eV or more lies 2.96 eV higher.", "The polarisations' onsets lie close together: their spread, from where one reaches 1 per μm to where all do, is 0.08 eV.", "Up to 12 eV, the mean ε₂, smoothed by 0.1 eV, has peaks of 0.32 at 5.3 eV, 3.6 at 8.0 eV, 12 at 9.1 eV and 0.73 at 10.8 eV.", "Spin–orbit coupling, which is left out, narrows the least direct gap by 0.21 eV, and may move the onsets by as much.", "The remaining notes are on the crystal's structure and ground state.", "The crystal lies 36 meV per atom above another structure of this formula, one from our own calculations in space group R-3 too but with its atoms arranged differently."]}, "run_times": {"this_property": ["HSE06 single point with band energies (8 atoms, 50 k-points, bands at 2 k-points): 11 s on 16 vCPUs (AMD EPYC).", "r²SCAN single point with independent-particle optics (8 atoms, 162 k-points, 81-point k-mesh for the optics, 72 bands, k·p interpolation between the k-points): 24 s on 4 vCPUs (AMD EPYC).", "r²SCAN single point with independent-particle optics (8 atoms, 162 k-points, 1 k-point for the optics, 24 empty bands): 10 s on 4 vCPUs (AMD EPYC).", "Together these used 5.2 vCPU-minutes."]}}